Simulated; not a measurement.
{"formula": "Ta2NbW3Mo6", "space_group": "Immm", "property": "surface energy and work function", "of": {"face": "(0 0 1)", "termination": "TaWMo2, with NbWMo2 at 2.25 Å beneath it as cut"}, "method": {"name": "r²SCAN on a slab", "program": "dft", "known_error": "In our r²SCAN tests, work functions were 0.2 eV too low on average and up to 0.7 (37 faces of 16 crystals), and five elements' mean surface energies within 21% of measurement; compounds' are untested."}, "notes": ["The surface stress is rough: in our test on one face of a metal, it went from 0.8 to 1.9 N/m with the mesh and the thickness.", "The cut breaks 13.9 Mo–Mo (3.19 Å), 13.9 Ta–Mo (2.76 Å), 13.9 Ta–W (3.18 Å) and 13.9 W–Mo (2.75 Å) bonds per nm², for the two new faces together.", "The slab is bare and stoichiometric. A learned potential (PET-OMat) chose its cut and starting positions, from which r²SCAN relaxed it. A reconstruction may have been missed, and no other thickness was tried.", "The values leave out spin–orbit coupling."], "values": {"surface_energy_J_per_m2": 3.15, "work_function_eV": 4.6, "tensile_surface_stress_averaged_over_directions_N_per_m": 3.7, "outer_atoms_move_out_from_slab_middle_A": {"Ta": -0.04, "Mo": -0.05, "W": -0.16}}, "structure": {"cell": {"a": 4.505, "b": 6.377, "c": 13.514}, "sites": [["Ta", "4i", 0, 0, 0.3335], ["Nb", "2a", 0, 0, 0], ["W", "2d", 0.5, 0, 0.5], ["W", "4j", 0.5, 0, 0.1675], ["Mo", "4h", 0, 0.2506, 0.5], ["Mo", "8l", 0, 0.2497, 0.1665]], "relaxed_in": "r²SCAN", "starting_structure": "a calculated one from the Alexandria database", "slab": {"atoms": 24, "thickness_A": 13.5, "surface_cell": {"a": 4.5, "b": 6.38, "gamma": 90.0}}}, "ground_state": {"method": "r²SCAN", "program": "dft", "energy_above_hull_meV_per_atom": 3, "magnetic_order": "none"}, "run_times": {"this_property": ["The learned potential PET-OMat, first guess at the structure, which DFT may not use (12 atoms): 8 s on 4 vCPUs (Intel Xeon).", "The learned potential PET-OMat, screening and relaxations of candidate slabs, 3 runs (at most 112 atoms): from 19 s (1 face) to 3.5 min (15 faces) on 16 vCPUs, summing to 4.4 min.", "r²SCAN relaxation in a fixed cell, 4 runs (cell with vacuum): from 21 s (24 atoms, 48 k-points, 6 steps) to 1.8 min (48 atoms, 20 k-points, 5 steps) on 16 vCPUs, summing to 4.9 min.", "r²SCAN single point, 8 runs: from 23 s (24 atoms, 108 k-points, cell with vacuum) to 3.7 min (48 atoms, 42 k-points, cell with vacuum) on 16 vCPUs, summing to 9.5 min.", "Together these used 5.0 vCPU-hours.", "These runs were for 4 cuts of its faces together."]}}